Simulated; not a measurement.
{"formula": "La2Ni2Ge2C", "space_group": "C2/m", "property": "band gap", "method": {"name": "HSE06, without phonons or spin–orbit coupling", "program": "dft", "known_error": "In our tests HSE06 closed several narrow gaps, of up to 0.3 eV, and an optical one of 0.75 eV. A zero can also be false where the real crystal has a lower symmetry."}, "structure": {"cell": {"a": 11.22, "b": 4.132, "c": 7.122, "beta": 127.67}, "sites": [["La", "4i", 0.4431, 0, 0.1871], ["Ni", "4i", 0.1861, 0, 0.2696], ["Ge", "4i", 0.184, 0, 0.6094], ["C", "2a", 0, 0, 0]], "relaxed_in": "r²SCAN", "starting_structure": "a calculated one from the Alexandria database"}, "values": {"band_gap_eV": 0.0}, "ground_state": {"method": "r²SCAN", "program": "dft", "energy_above_hull_meV_per_atom": 62, "band_gap_eV": 0.0, "magnetic_order": "none"}, "run_times": {"this_property": ["HSE06 single point with band energies (7 atoms, 135 k-points, bands at 14 k-points): 34 s on 16 vCPUs (Intel Xeon)."]}}